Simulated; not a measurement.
{"formula": "Zr3FeSi3", "space_group": "C2/m", "property": "orbital make-up of the electronic states", "method": {"name": "r²SCAN, with Löwdin's projections of the states", "program": "our DFT code", "known_error": "In our tests on 61 crystals, our DFT code and VASP agreed within 0.05 eV on a centre and 1 point on a share nine times in ten, but another choice of orbitals often changes a share by 10 to 60% of itself, and typically moves a centre by 0.1 eV, or by 0.3 for an early metal's d and 0.7 for a metal's p."}, "notes": ["Our DFT code projects the states on free atoms' orbitals, made orthogonal by Löwdin's method, and our own script averages over energy, so counts and shares are approximate.", "A shell's centre is the mean energy of the middle 80% of its filled states, over all its element's atoms, and its marks are the means around their 10% and 90% points. Its count includes its share of the bonds, so a formally empty shell has one too.", "Energies are from the Fermi level, and states are counted down to −12 eV, or −17 for Zr 4d and Si 3p. A shell may have gaps between its marks, so its centre is a mean and needn't be a level. Weight in a distant band can pull a mark far out, and the centre too.", "Densities of states are of both spins, and are converged to about 5%, except beside narrow peaks and in dips. Those at the Fermi level are averaged over about 0.1 eV, so beside a steep edge they take in its tail.", "The rest of the states lies in shells that aren't named, such as most elements' outer s, or in no orbital, as between the atoms. Most metals' empty p shells aren't projected on, so their neighbours' counts and shares take in part of that weight.", "The remaining notes are on the crystal's structure and ground state.", "r²SCAN puts the magnetic metals Cr, Fe and Co too low in energy beside many of their compounds, so one that has been made can seem unstable, most of all where that element is among its competing phases.", "r²SCAN can give a metal moments that are too large, or that the real one lacks, and can choose the wrong order."], "caution": "The crystal's structure or ground state is in some doubt; see the notes after the results.", "structure": {"cell": {"a": 9.967, "b": 3.855, "c": 12.983, "beta": 110.49}, "sites": [["Zr", "4i", 0.0244, 0, 0.3782], ["Zr", "4i", 0.1063, 0, 0.9204], ["Zr", "4i", 0.2461, 0, 0.2261], ["Fe", "4i", 0.2646, 0, 0.5915], ["Si", "4i", 0.3661, 0, 0.4521], ["Si", "4i", 0.3858, 0, 0.9251], ["Si", "4i", 0.4613, 0, 0.7649]], "relaxed_in": "r²SCAN", "starting_structure": "a calculated one from the Alexandria database"}, "values": {"filled_shells": {"Zr 4d": {"electrons_per_atom": 3.2, "centre_eV": -2.26, "lower_mark_eV": -6.2, "upper_mark_eV": -0.5}, "Fe 3d": {"electrons_per_atom": 6.9, "centre_eV": -2.32, "lower_mark_eV": -4.2, "upper_mark_eV": -0.7}, "Si 3p": {"electrons_per_atom": 3.0, "centre_eV": -3.54, "lower_mark_eV": -6.6, "upper_mark_eV": -1.6}}, "states_at_the_fermi_level_per_eV_per_atom": 0.42, "mean_states_per_eV_per_atom_in_ranges_from_the_fermi_level": {"−1.5 to 0 eV": 0.67, "−0.3 to 0 eV": 0.44, "0 to 0.3 eV": 0.46, "0 to 1.5 eV": 0.51}, "shares_at_the_fermi_level_percent": {"Zr 4d": 56, "Fe 3d": 28, "Si 3p": 9, "the rest": 7}, "states_at_the_fermi_level_per_eV_per_atom_of_its_element": {"Zr 4d": 0.54, "Fe 3d": 0.82, "Si 3p": 0.089}}, "ground_state": {"method": "r²SCAN", "program": "our DFT code", "energy_above_hull_meV_per_atom": 9, "magnetic_order": "antiferromagnetic"}, "notes_on_the_results": {"notes": ["Within 1.5 eV of the Fermi level the density of states, per eV and atom and averaged over about 0.1 eV, is highest (1.01) at −1.20 eV. Within 1.5 eV of the Fermi level it is lowest (0.41) at +0.05 eV.", "The remaining notes are on the crystal's structure and ground state.", "In its magnetic order, a distortion shifts atoms by up to 0.03 Å, which is averaged out in the structure that is given."]}, "run_times": {"this_property": ["Our DFT code, r²SCAN single point with density of states (28 atoms, 105 k-points, 780-point k-mesh for the density of states, spin-polarised): 4.2 min on 16 vCPUs (AMD EPYC)."]}}